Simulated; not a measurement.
{"series": "Al on C's site in 4H-SiC, at each charge, as a scatterer of heat", "what_changes": "the charge", "about": "These values are gathered from the members' own records, and the series may have further members that aren't given here. A pair of members is compared in the methods that have both. The methods disagree on it if two put it in opposite orders, each by more than any stated margin, and it's otherwise too close to tell if one is within that margin. Signs are counted likewise. A percentage is null where the mean size is within the margin. Agreement between methods doesn't show that they're right.", "quantities": [{"quantity": "the thermal resistivity that 1e20 defects per cm³ add at 300 K, in m K/kW", "methods_and_checks": ["Each value is from VASP's force constants in that method, our T-matrix for one defect, and phono3py's Boltzmann equation, with our own sum over the three lowest branches. HSE06 and PBEsol take part of their force constants from r²SCAN, so the three aren't independent. Scattering by free carriers is left out, and for dopants that give them the measured added resistivity is typically four times r²SCAN's. For other impurities r²SCAN's is typically off by a factor of 1.6, either way. Both missed our pass mark of 1.5. Defects nearly always lower the conductivity, so the tally of signs says little here."], "members": [{"member": "a charge of +4", "note": "It's rough in every method, for a reason that its own record gives. It's at 2b (0.3333, 0.6667, 0.4381). In r²SCAN the guest has moved 1.6 Å off the site of the C that it replaces, so it isn't a plain substitution, and is more like an interstitial beside a vacancy.", "r²SCAN": 6.21, "HSE06": 6.54, "PBEsol": 6.71}, {"member": "a charge of +3", "note": "It's at 2b (0.3333, 0.6667, 0.4381). In r²SCAN the guest has moved 1.5 Å off the site of the C that it replaces, so it isn't a plain substitution, and is more like an interstitial beside a vacancy.", "r²SCAN": 4.72, "HSE06": 4.43, "PBEsol": 6.53}, {"member": "a charge of +1", "note": "It's at 2b (0.3333, 0.6667, 0.4381).", "r²SCAN": 4.39, "HSE06": 4.13, "PBEsol": 5.14}, {"member": "a charge of −1", "note": "It's at 2b (0.3333, 0.6667, 0.4381).", "r²SCAN": 2.72, "HSE06": 2.76, "PBEsol": 3.31}], "agreement": {"all methods": {"on_each_member's_sign": {"agree": 4, "disagree": 0}, "on_each_pair's_order": {"agree": 6, "disagree": 0}}, "HSE06 against r²SCAN": {"on_each_member's_sign": {"agree": 4, "disagree": 0}, "on_each_pair's_order": {"agree": 6, "disagree": 0}, "mean_difference": -0.045, "mean_absolute_difference_as_percent_of_the_mean_size": 5.1, "mean_absolute_difference_in_changes_between_members_as_percent_of_their_mean_size": 20.0}, "PBEsol against r²SCAN": {"on_each_member's_sign": {"agree": 4, "disagree": 0}, "on_each_pair's_order": {"agree": 6, "disagree": 0}, "mean_difference": 0.913, "mean_absolute_difference_as_percent_of_the_mean_size": 20.2, "mean_absolute_difference_in_changes_between_members_as_percent_of_their_mean_size": 37.9}}}, {"quantity": "the fall in the conductivity, as a mean over directions, at 300 K with 1e20 defects per cm³, in per cent", "methods_and_checks": ["Each value is from VASP's force constants in that method, our T-matrix for one defect, and phono3py's Boltzmann equation, with our own sum over the three lowest branches. HSE06 and PBEsol take part of their force constants from r²SCAN, so the three aren't independent. Scattering by free carriers is left out, and for dopants that give them the measured added resistivity is typically four times r²SCAN's. For other impurities r²SCAN's is typically off by a factor of 1.6, either way. Both missed our pass mark of 1.5. Defects nearly always lower the conductivity, so the tally of signs says little here."], "members": [{"member": "a charge of +4", "note": "It's rough in every method, for a reason that its own record gives. It's at 2b (0.3333, 0.6667, 0.4381). In r²SCAN the guest has moved 1.6 Å off the site of the C that it replaces, so it isn't a plain substitution, and is more like an interstitial beside a vacancy.", "r²SCAN": 71.9, "HSE06": 74.8, "PBEsol": 73.6}, {"member": "a charge of +3", "note": "It's at 2b (0.3333, 0.6667, 0.4381). In r²SCAN the guest has moved 1.5 Å off the site of the C that it replaces, so it isn't a plain substitution, and is more like an interstitial beside a vacancy.", "r²SCAN": 66.1, "HSE06": 66.8, "PBEsol": 73.0}, {"member": "a charge of +1", "note": "It's at 2b (0.3333, 0.6667, 0.4381).", "r²SCAN": 64.4, "HSE06": 65.2, "PBEsol": 68.0}, {"member": "a charge of −1", "note": "It's at 2b (0.3333, 0.6667, 0.4381).", "r²SCAN": 52.8, "HSE06": 55.6, "PBEsol": 57.8}], "agreement": {"margin": 1.0, "all methods": {"on_each_member's_sign": {"agree": 4, "disagree": 0}, "on_each_pair's_order": {"agree": 5, "disagree": 0, "too_close_to_tell": 1}}, "HSE06 against r²SCAN": {"on_each_member's_sign": {"agree": 4, "disagree": 0}, "on_each_pair's_order": {"agree": 6, "disagree": 0}, "mean_difference": 1.8, "mean_absolute_difference_as_percent_of_the_mean_size": 2.8, "mean_absolute_difference_in_changes_between_members_as_percent_of_their_mean_size": 14.6}, "PBEsol against r²SCAN": {"on_each_member's_sign": {"agree": 4, "disagree": 0}, "on_each_pair's_order": {"agree": 5, "disagree": 0, "too_close_to_tell": 1}, "mean_difference": 4.3, "mean_absolute_difference_as_percent_of_the_mean_size": 6.7, "mean_absolute_difference_in_changes_between_members_as_percent_of_their_mean_size": 28.8}}}, {"quantity": "the guest's mean stiffness against being moved alone, as a change in per cent from that of the atom that it replaces", "methods_and_checks": ["Each value is from VASP's force constants in that method, our T-matrix for one defect, and phono3py's Boltzmann equation, with our own sum over the three lowest branches. HSE06 and PBEsol take part of their force constants from r²SCAN, so the three aren't independent. Scattering by free carriers is left out, and for dopants that give them the measured added resistivity is typically four times r²SCAN's. For other impurities r²SCAN's is typically off by a factor of 1.6, either way. Both missed our pass mark of 1.5."], "members": [{"member": "a charge of +4", "note": "It's rough in every method, for a reason that its own record gives. It's at 2b (0.3333, 0.6667, 0.4381). In r²SCAN the guest has moved 1.6 Å off the site of the C that it replaces, so it isn't a plain substitution, and is more like an interstitial beside a vacancy.", "r²SCAN": -23.0, "HSE06": -25.0, "PBEsol": -26.0}, {"member": "a charge of +3", "note": "It's at 2b (0.3333, 0.6667, 0.4381). In r²SCAN the guest has moved 1.5 Å off the site of the C that it replaces, so it isn't a plain substitution, and is more like an interstitial beside a vacancy.", "r²SCAN": -25.0, "HSE06": -27.0, "PBEsol": -26.0}, {"member": "a charge of +1", "note": "It's at 2b (0.3333, 0.6667, 0.4381).", "r²SCAN": -30.0, "HSE06": -32.0, "PBEsol": -34.0}, {"member": "a charge of −1", "note": "It's at 2b (0.3333, 0.6667, 0.4381).", "r²SCAN": -1.0, "HSE06": -5.0, "PBEsol": -8.0}], "agreement": {"margin": 2.0, "all methods": {"on_each_member's_sign": {"agree": 3, "disagree": 0, "too_close_to_tell": 1}, "on_each_pair's_order": {"agree": 5, "disagree": 0, "too_close_to_tell": 1}}, "HSE06 against r²SCAN": {"on_each_member's_sign": {"agree": 3, "disagree": 0, "too_close_to_tell": 1}, "on_each_pair's_order": {"agree": 5, "disagree": 0, "too_close_to_tell": 1}, "mean_difference": -2.5, "mean_absolute_difference_as_percent_of_the_mean_size": 12.7, "mean_absolute_difference_in_changes_between_members_as_percent_of_their_mean_size": 6.7}, "PBEsol against r²SCAN": {"on_each_member's_sign": {"agree": 3, "disagree": 0, "too_close_to_tell": 1}, "on_each_pair's_order": {"agree": 5, "disagree": 0, "too_close_to_tell": 1}, "mean_difference": -3.75, "mean_absolute_difference_as_percent_of_the_mean_size": 19.0, "mean_absolute_difference_in_changes_between_members_as_percent_of_their_mean_size": 21.3}}}]}